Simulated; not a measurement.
{"formula": "C2H7FeO8P", "space_group": "P2_1/c", "property": "orbital make-up of the electronic states", "method": {"name": "r²SCAN+U+rVV10 (U = 2.5 eV on Fe), with Löwdin's projections of the states", "program": "our DFT code", "known_error": "In our tests on eleven compounds of Cr to Ni, VASP's U, which acts on other orbitals than our DFT code's, gave the d states 1 to 9 points more of the valence edge, in one made the lowest empty state another band's, and moved the d states' centre up by up to 0.4 eV and the anion's p down by up to 0.6 in the five where those were compared, while another choice of orbitals often changes a share by 10 to 60% of itself."}, "notes": ["Our DFT code projects the states on free atoms' orbitals, made orthogonal by Löwdin's method, and our own script averages over energy, so counts and shares are approximate.", "A shell's centre is the mean energy of the middle 80% of its filled states, over all its element's atoms, and its marks are the means around their 10% and 90% points. Its count includes its share of the bonds, so a formally empty shell has one too.", "Energies are from the valence-band top, and states are counted down to −12 eV. A shell may have gaps between its marks, so its centre is a mean and needn't be a level. Weight in a distant band can pull a mark far out, and the centre too.", "The U lowers the filled states of the shell that it acts on and raises the empty ones, so these figures depend on its size.", "The shares of the highest filled and the lowest empty state are means over any states that are degenerate with them. Those within 0.3 eV can differ, since a flatter band nearby can outweigh that state.", "The rest of the states lies in shells that aren't named, such as most elements' outer s, or in no orbital, as between the atoms. Most metals' empty p shells aren't projected on, so their neighbours' counts and shares take in part of that weight.", "The remaining notes are on the crystal's structure and ground state.", "In our tests on oxides, the gap in r²SCAN with a U missed measured ones by 0.5 eV on average, and was about as often too wide as too narrow.", "r²SCAN+U+rVV10 can choose the wrong magnetic order, or give one to a crystal that really has none."], "caution": "Some of these results are doubtful; see the notes after them.", "values": {"filled_shells": {"Fe 3d": {"electrons_per_atom": 6.2, "centre_eV": -3.15, "lower_mark_eV": -6.2, "upper_mark_eV": -0.2}, "H 1s": {"electrons_per_atom": 0.4, "centre_eV": -8.54, "lower_mark_eV": -10.4, "upper_mark_eV": -4.6}, "C 2p": {"electrons_per_atom": 2.2, "centre_eV": -7.11, "lower_mark_eV": -9.8, "upper_mark_eV": -2.8}, "P 3p": {"electrons_per_atom": 1.3, "centre_eV": -7.11, "lower_mark_eV": -9.7, "upper_mark_eV": -3.8}, "O 2p": {"electrons_per_atom": 4.9, "centre_eV": -5.25, "lower_mark_eV": -9.3, "upper_mark_eV": -2.6}}, "shares_within_0.3_eV_of_the_valence_band_top_percent": {"Fe 3d": 93, "O 2p": 5, "the rest": 1}, "shares_within_0.3_eV_of_the_conduction_band_bottom_percent": {"Fe 3d": 72, "C 2p": 12, "O 2p": 10, "H 1s": 1, "P 3p": 1, "the rest": 4}, "shares_of_the_highest_filled_state_percent": {"Fe 3d": 93, "O 2p": 5, "C 2p": 1, "the rest": 1}, "shares_of_the_lowest_empty_state_percent": {"Fe 3d": 49, "C 2p": 24, "O 2p": 17, "H 1s": 2, "P 3p": 2, "the rest": 6}}, "structure": {"cell": {"a": 5.64, "b": 15.359, "c": 7.762, "beta": 108.23}, "sites": [["Fe", "4e", 0.2344, 0.1335, 0.4798], ["H", "4e", 0.0126, 0.7253, 0.7552], ["H", "4e", 0.0389, 0.5693, 0.8283], ["H", "4e", 0.2165, 0.6304, 0.9756], ["H", "4e", 0.2113, 0.6951, 0.497], ["H", "4e", 0.273, 0.072, 0.9967], ["H", "4e", 0.4605, 0.5191, 0.1496], ["H", "4e", 0.4458, 0.5569, 0.714], ["C", "4e", 0.1381, 0.5726, 0.3588], ["C", "4e", 0.2044, 0.6685, 0.3647], ["P", "4e", 0.4856, 0.1818, 0.1658], ["O", "4e", 0.0207, 0.0427, 0.2819], ["O", "4e", 0.028, 0.7138, 0.2195], ["O", "4e", 0.0482, 0.6271, 0.8865], ["O", "4e", 0.2577, 0.5284, 0.4934], ["O", "4e", 0.2837, 0.1383, 0.0027], ["O", "4e", 0.437, 0.2227, 0.6692], ["O", "4e", 0.4556, 0.0441, 0.6605], ["O", "4e", 0.4948, 0.6342, 0.1563]], "relaxed_in": "r²SCAN+U+rVV10 (U = 2.5 eV on Fe)", "starting_structure": "a measured one from the Crystallography Open Database"}, "ground_state": {"method": "r²SCAN+U+rVV10", "program": "our DFT code", "energy_above_hull_meV_per_atom": 92, "magnetic_order": "antiferromagnetic", "kind_of_order_is_decided_in_this_method": false}, "notes_on_the_results": {"notes": ["What a shell has below the lowest energy that is counted, as in the 2s bands of N, O and F, is left out, so its count can be short. That limit may run through a band here, so the marks and centres of H 1s may depend on it.", "The remaining notes are on the crystal's structure and ground state.", "The magnetic order is undecided, since the lowest states are too close to rank with confidence.", "The electrons with a U may settle in several states, and this is the lowest that a search found in this cell."]}, "run_times": {"this_property": ["Our DFT code, r²SCAN+U+rVV10 single point with density of states (76 atoms, 60 k-points, 352-point k-mesh for the density of states, spin-polarised): 9.9 min on 16 vCPUs (AMD EPYC)."]}}